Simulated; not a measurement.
{"formula": "NaHgGaF6", "space_group": "P-31c", "property": "refractive index and optical absorption", "method": {"name": "r²SCAN by independent particles, moved to HSE06's gap, without excitons, local fields, phonons or spin–orbit coupling", "program": "dft", "known_error": "In our tests on 54 crystals with direct gaps over 1.2 eV, it missed the refractive index measured below the gap by 3% on average, while Abbe numbers were about a quarter too high, and absorption near the edge was often only half the measured."}, "notes": ["If p, d or f levels of Hg form a band edge, spin–orbit coupling mixes them, which can brighten a weak or forbidden transition, though not one that parity forbids, and can shrink the spread between polarisations.", "The onsets rest on HSE06's gap, which is too narrow in such halides, and leave out excitons, which lower a real edge and so take back part of that error. In our tests on five, that gap lay from 1.5 eV under the measured edge of absorption to 0.3 above it.", "The remaining notes are on the crystal's structure and ground state.", "The gap of a halide in r²SCAN is typically 25 to 35% too narrow, by our tests.", "With spin–orbit coupling a gap in r²SCAN is usually too narrow, so it needn't be nearer the real one than the gap without."], "caution": "Some of these results are doubtful; see the notes after them.", "structure": {"cell": {"a": 5.617, "c": 9}, "sites": [["Na", "2b", 0, 0, 0], ["Hg", "2c", "1/3", "2/3", 0.25], ["Ga", "2d", "2/3", "1/3", 0.25], ["F", "12i", 0.0551, 0.383, 0.6326]], "relaxed_in": "r²SCAN", "starting_structure": "a calculated one from the Alexandria database"}, "values": {"refractive_index_at_long_wavelengths": 1.51, "electronic_permittivity": 2.27, "refractive_index_at_589_nm": 1.52, "refractive_index_at_589_nm_by_polarisation": {"across c": 1.54, "along c": 1.49}, "birefringence_at_long_wavelengths": 0.044, "birefringence_at_589_nm": 0.047, "abbe_number": 57, "onset_of_direct_absorption_at_1_per_μm_eV": 5.77, "onset_above_band_gap_eV": 0.77, "onset_of_direct_absorption_at_10_per_μm_eV": 6.51, "direct_absorption_at_589_nm_per_μm": 0, "efficiency_of_an_ideal_solar_cell_0.5_μm_thick_by_direct_absorption_percent": 0.0}, "ground_state": {"method": "r²SCAN", "program": "dft", "energy_above_hull_meV_per_atom": 25, "magnetic_order": "none"}, "notes_on_the_results": {"notes": ["Every transition is moved up by 1.42 eV, which makes the least direct gap 5.00 eV, as in HSE06. That is also its band gap.", "The transition across r²SCAN's least direct gap, at Γ, is weak: its Kane energy 2|p|²/m is 0.06 eV, as a mean over polarisations (0.10 across c and 0.00 along c). That is summed over the 4 transitions within about 0.03 eV of the lowest. The first transition at that point whose mean Kane energy is 1 eV or more lies 1.32 eV higher.", "Direct absorption that is under 1 per μm, but can still matter in a thick piece, begins at the least direct gap of 5.00 eV.", "Some polarisation reaches 1 per μm at 5.54 eV, and at 5.81 eV all of them do, a spread of 0.27 eV. By axis, it is first reached at 5.54 eV across c and 5.81 eV along c.", "Up to 12 eV, the mean ε₂, smoothed by 0.1 eV, has peaks of 2.0 at 8.0 eV, 0.49 at 9.3 eV, 0.92 at 9.9 eV and 1.4 at 11.7 eV.", "Spin–orbit coupling, which is left out, narrows the least direct gap by 0.17 eV, and may move the onsets by as much."]}, "run_times": {"this_property": ["HSE06 single point (18 atoms, 32 k-points): 9 s on 16 vCPUs (Intel Xeon).", "r²SCAN single point with independent-particle optics (18 atoms, 75 k-points, 138 bands, k·p interpolation between the k-points): 57 s on 4 vCPUs (Intel Xeon).", "r²SCAN single point with independent-particle optics (18 atoms, 75 k-points, 1 k-point for the optics, 32 empty bands): 15 s on 4 vCPUs (Intel Xeon).", "Together these used 7.2 vCPU-minutes."]}}